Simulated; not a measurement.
{"formula": "MgRu2Si", "space_group": "Cmcm", "property": "plasma frequency and Fermi velocity", "method": {"name": "r²SCAN", "program": "The DFT code and BoltzTraP2 26.3.1", "known_error": "In our tests on 28 metals, its plasma frequencies missed the measured ones by 13% in the median and were mostly too high, most of all in the magnets Fe and FeSn, at 1.7 and 2.6 times the measured."}, "notes": ["BoltzTraP2 interpolated the bands from 816 irreducible k-points. The sums over the Fermi surface are at 300 K, without spin–orbit coupling. The plasma frequency is Drude's, unscreened. All electrons are taken to have one mean free path λ, which isn't calculated. Correlations that make electrons heavier are left out."], "caution": "The crystal's structure or ground state is in some doubt; see the notes after the results.", "values": {"plasma_frequency_eV": 4.63, "rms_fermi_velocity_1e5_m_per_s": 5.53, "resistivity_times_mean_free_path_1e-16_ohm_m2": 13.9, "lowest_plasma_frequency_eV": 2.64, "highest_plasma_frequency_eV": 6.07, "resistivity_times_mean_free_path_along_best_axis_1e-16_ohm_m2": 7.91, "resistivity_times_mean_free_path_along_worst_axis_1e-16_ohm_m2": 37.8}, "structure": {"cell": {"a": 2.997, "b": 10.78, "c": 7.018}, "sites": [["Mg", "4c", 0, 0.025, 0.25], ["Ru", "8f", 0, 0.3602, 0.0223], ["Si", "4c", 0, 0.7689, 0.25]], "relaxed_in": "r²SCAN", "starting_structure": "a calculated one from the Open Quantum Materials Database"}, "ground_state": {"method": "r²SCAN", "program": "dft", "energy_above_hull_meV_per_atom": 21, "magnetic_order": "none"}, "notes_on_the_results": {"notes": ["The plasma frequency is 6.07 eV along c, 4.54 along a and 2.64 along b, with a root mean square of 4.63. On their own k-mesh, these sums have 0.38 states per eV and atom at the Fermi level.", "The resistivity times λ is 7.91 × 10⁻¹⁶ Ω m² along c, 15.8 along a and 37.8 along b, with a harmonic mean of 13.9.", "The remaining notes are on the crystal's structure and ground state.", "Learned potentials relaxed some other structures of this formula and put them higher, and DFT didn't calculate them, so one may still be lower."]}, "run_times": {"this_property": ["r²SCAN single point with band energies (8 atoms, 432 k-points, bands at 144 k-points): 20 s on 4 vCPUs (AMD EPYC).", "r²SCAN single point with band energies, 4 runs (8 atoms, 432 k-points): from 6 s (bands at 327 k-points) to 11 s (bands at 320 k-points) on 16 vCPUs (AMD EPYC), summing to 37 s.", "BoltzTraP2, band interpolation and Boltzmann transport, 3 runs (8 atoms, 8 bands): from 8 s (144 irreducible k-points) to 10 s (816 irreducible k-points) on 4 vCPUs (Intel Xeon), summing to 27 s.", "Together these used 13 vCPU-minutes."]}}